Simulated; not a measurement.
{"formula": "ScMnRu2C", "space_group": "P4/mmm", "property": "orbital make-up of the electronic states", "method": {"name": "r²SCAN, with Löwdin's projections of the states", "program": "our DFT code", "known_error": "In our tests on 61 crystals, our DFT code and VASP agreed within 0.05 eV on a centre and 1 point on a share nine times in ten, but another choice of orbitals often changes a share by 10 to 60% of itself, and typically moves a centre by 0.1 eV, or by 0.3 for an early metal's d and 0.7 for a metal's p."}, "notes": ["Our DFT code projects the states on free atoms' orbitals, made orthogonal by Löwdin's method, and our own script averages over energy, so counts and shares are approximate.", "A shell's centre is the mean energy of the middle 80% of its filled states, over all its element's atoms, and its marks are the means around their 10% and 90% points. Its count includes its share of the bonds, so a formally empty shell has one too.", "Energies are from the Fermi level, and states are counted down to −12 eV, or −17 for Sc 3d and C 2p. A shell may have gaps between its marks, so its centre is a mean and needn't be a level. Weight in a distant band can pull a mark far out, and the centre too.", "Densities of states are of both spins, and are converged to about 5%, except beside narrow peaks and in dips. Those at the Fermi level are averaged over about 0.1 eV, so beside a steep edge they take in its tail.", "The rest of the states lies in shells that aren't named, such as most elements' outer s, or in no orbital, as between the atoms. Most metals' empty p shells aren't projected on, so their neighbours' counts and shares take in part of that weight.", "The d shell of Sc is wide enough to take in part of the neighbours' states, so its weight in the filled states and at the Fermi level can be too high.", "The remaining notes are on the crystal's structure and ground state.", "r²SCAN can give a metal moments that are too large, or that the real one lacks, and can choose the wrong order."], "structure": {"cell": {"a": 4.117, "c": 3.886}, "sites": [["Sc", "1a", 0, 0, 0], ["Mn", "1c", 0.5, 0.5, 0], ["Ru", "2e", 0, 0.5, 0.5], ["C", "1d", 0.5, 0.5, 0.5]], "relaxed_in": "r²SCAN", "starting_structure": "a calculated one from the Alexandria database"}, "values": {"filled_shells": {"Sc 3d": {"electrons_per_atom": 1.7, "centre_eV": -2.24, "lower_mark_eV": -4.3, "upper_mark_eV": -0.7}, "Mn 3d": {"electrons_per_atom": 5.6, "centre_eV": -2.59, "lower_mark_eV": -4.8, "upper_mark_eV": -0.8}, "Ru 4d": {"electrons_per_atom": 7.2, "centre_eV": -2.42, "lower_mark_eV": -5.2, "upper_mark_eV": -0.7}, "C 2p": {"electrons_per_atom": 3.3, "centre_eV": -5.28, "lower_mark_eV": -6.9, "upper_mark_eV": -2.3}}, "states_at_the_fermi_level_per_eV_per_atom": 0.42, "mean_states_per_eV_per_atom_in_ranges_from_the_fermi_level": {"−1.5 to 0 eV": 0.93, "−0.3 to 0 eV": 0.43, "0 to 0.3 eV": 0.36, "0 to 1.5 eV": 0.41}, "shares_at_the_fermi_level_percent": {"Ru 4d": 59, "Mn 3d": 21, "Sc 3d": 6, "C 2p": 4, "the rest": 11}, "states_at_the_fermi_level_per_eV_per_atom_of_its_element": {"Sc 3d": 0.12, "Mn 3d": 0.43, "Ru 4d": 0.61, "C 2p": 0.08}}, "ground_state": {"method": "r²SCAN", "program": "our DFT code", "energy_above_hull_meV_per_atom": 15, "magnetic_order": "antiferromagnetic"}, "notes_on_the_results": {"notes": ["Within 1.5 eV of the Fermi level the density of states, per eV and atom and averaged over about 0.1 eV, is highest (1.37) at −0.85 eV. Within 1.5 eV of the Fermi level it is lowest (0.23) at +0.80 eV."]}, "run_times": {"this_property": ["Our DFT code, r²SCAN single point with density of states (10 atoms, 324 k-points, 2,057-point k-mesh for the density of states, spin-polarised): 37 s on 16 vCPUs (AMD EPYC)."]}}